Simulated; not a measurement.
{"step": "AlH3Cl* → AlH2Cl* + H*", "face": "Ir(111)", "about": "Part of a network of reactions for the thermal atomic layer deposition of Ir on itself. The slab was cut from the crystal at rev-vdW-DF2's lattice (a = 3.859 Å), and is 11.1 Å thick, with its lowest 67% of atoms held. In rev-vdW-DF2's tests of this slab with Cl, CO and an adatom, a finer k-mesh than the energies' moved an energy of adsorption by up to 0.02 eV (1.0%), a wider cell (where the site was the same) by 0.05 eV (2.3%), and more held layers by 0.06 eV (2.9%), where the percentages are of those energies' mean size.", "method": "Plane-wave PAW DFT in our DFT code. rev-vdW-DF2 made the structures and vibrations, from starts that learned potentials proposed, and r²SCAN+rVV10, optB88-vdW and RPBE are single points on those structures. optB88-vdW is close kin to rev-vdW-DF2, so their agreement shows little, and RPBE has no dispersion, so it binds large fragments too weakly. A star marks what is adsorbed. Each fragment is alone in its cell on a clean face, where a film that grows is crowded and rough. Energies are electronic, with no zero-point energy unless they say so. The slab is Ir96, with its lowest 64 atoms held, in a cell of 1.03 nm² by 27.5 Å, with a dipole correction. Its k-mesh is 2×2 shifted for structures and 3×3 shifted for energies, which are extrapolated from a Gaussian smearing of 0.2 eV. Each energy had a search for lower electronic states. rev-vdW-DF2's also tested for a magnet, and the other methods have spin only where it found one. Wavenumbers are with the slab held still, so by the reduced mass the stretch of a bond to one of its atoms is too low, by up to about half where that atom is much the lighter. Reactants and products are each at their lowest found, and apart, from runs that aren't among those timed here. Atoms count as bonded within 1.22 times the sum of their covalent radii plus 0.1 Å, and hollows of different stacking aren't told apart.", "search": "The learned potential PET-MAD began 18 scans and 40 guesses with the bonds half made, and refined the lowest, which it also tried at 24 other places. Another learned potential climbed from 32 copies of the lowest tops. A second search began from a low pose of AlH3Cl* that DFT had relaxed, and DFT also tried pulling that apart. DFT tried 2 of the lowest paths, and a lower one may exist. Moves between sites and conformers are taken to be faster than the step. One calculator jumped between all these structures, which is the likely cause of any warning on its trajectory's energy.", "known_errors": ["Against 15 barriers of small molecules on Ru, Rh, Ir and NiAl, derived from measurements (three are those of functionals that match molecular beams, one of them RPBE), the mean absolute error was 0.41 eV (46% of the mean size) in rev-vdW-DF2, 0.50 (55%) in r²SCAN+rVV10, 0.35 (39%) in optB88-vdW and 0.16 (18%) in RPBE. On average rev-vdW-DF2 put the 7 from the gas 0.56 eV (77%) too low, the 5 splittings on the surface 0.29 eV (31%) too low and the 3 recombinations 0.28 eV (22%) too high. In rev-vdW-DF2, 29 differences between them of over 0.2 eV (0.87 on average) were 58% off, and 86% had the right sign. So rev-vdW-DF2 missed our pass mark (0.2 eV and 25%, with differences under 50% off and 85% right in sign). RPBE met it. Trends between faces are barely tested. No measured case had a halogen, a precursor or a large ligand, or was on Mo or a silicide.", "In all 26 whole reactions that were checked against tabulated enthalpies (of metal halides, carbonyls and RuO₄), all four methods put the way from the gaseous precursor to the film too far uphill, by a mean 1.6 to 1.9 eV a molecule (47% to 57% of the mean size). Their spread doesn't show this error, and how it's shared among the steps is unknown.", "A random 162 steps were searched again on PET-MAD alone, about three times as hard and from another seed. In rev-vdW-DF2 its top was over 0.1 eV lower (about 14% of a typical barrier) in 24, and that much higher in 11. Only 10 of the lower ones were converged saddles that lead to the products, and those were at most 0.5 eV lower.", "As a test of the program alone, VASP made r²SCAN+rVV10 single points on the same structures for 1099 steps of smaller fragments without spin. Its barriers differed from our DFT code's by a mean 0.004 eV (0.6% of their mean size), and by at most 0.03."], "outcome": "In DFT a rough band between a minimum of the reactants and one of the products showed no saddle above both, so the top is the highest minimum on it.", "top_above_the_reactants_eV": {"rev-vdW-DF2": 0.14, "r²SCAN+rVV10": 0.17, "optB88-vdW": 0.17, "RPBE": 0.17, "range": "0.03 eV, 18% of their mean size (0.03 eV without RPBE)"}, "reaction_energy_eV": {"rev-vdW-DF2": 0.02, "r²SCAN+rVV10": 0.07, "optB88-vdW": 0.0, "RPBE": 0.02, "range": "0.07 eV, of values near zero (0.07 eV without RPBE)", "signs": "too near zero to tell"}, "rates": {"about": "By transition-state theory, at kT/h over the highest in free energy of the top and the two sides, with no tunnelling, diffusion or count of equivalent paths. Where two fragments meet, a constant is per site, and is to be multiplied by both coverages. The adsorbate's atoms vibrate harmonically on a rigid slab, with imaginary modes and those under 50 cm⁻¹ raised to that, which understates the entropy of what is loosely bound.", "°C": [200, 300, 400], "forward": {"rev-vdW-DF2_zero_point_change_to_the_top_eV": -0.05, "rev-vdW-DF2_prefactor_over_the_top_at_300_°C_per_s": "1.4e+13", "log10_rate_constant_per_s": {"rev-vdW-DF2": [12.1, 12.4, 12.6], "r²SCAN+rVV10": [11.8, 12.1, 12.3], "optB88-vdW": [11.8, 12.1, 12.3], "RPBE": [11.8, 12.1, 12.4], "range": [0.3, 0.3, 0.3], "range_without_RPBE": [0.3, 0.3, 0.3]}}, "backward": {"rev-vdW-DF2_zero_point_change_to_the_top_eV": -0.04, "rev-vdW-DF2_prefactor_over_the_top_at_300_°C_per_s": "9.7e+12", "log10_rate_constant_per_s": {"rev-vdW-DF2": [12.1, 12.3, 12.5], "r²SCAN+rVV10": [12.3, 12.5, 12.6], "optB88-vdW": [11.6, 11.9, 12.1], "RPBE": [11.9, 12.1, 12.3], "range": [0.7, 0.6, 0.5], "range_without_RPBE": [0.7, 0.6, 0.5]}}}, "in_rev-vdW-DF2": {"apart": {"AlH3Cl*": "Al to 3 Ir; H to 1 Ir (×3)", "AlH2Cl*": "Al to 3 Ir; H to 1 Ir (×2)", "H*": "H to 1 Ir"}, "along_the_path": {"before": {"eV_against_the_top_on_the_structures_mesh": -0.13, "parting_Al1–H3_Å": 2.04, "bonded": "Al to 3 Ir; H to 1 Ir (×3)"}, "top": {"eV_against_the_top_on_the_structures_mesh": 0.0, "parting_Al1–H3_Å": 3.15, "bonded": "Al to 3 Ir; H to 3 Ir; H to 1 Ir (×2)"}, "after": {"eV_against_the_top_on_the_structures_mesh": 0.0, "parting_Al1–H3_Å": 3.15, "bonded": "Al to 3 Ir; H to 3 Ir; H to 1 Ir (×2)"}}, "at_the_top": {"bonds_to_the_slab_Å": {"Al1–Ir(s)": [2.44, 2.5, 2.5], "H3–Ir(s)": [1.81, 1.95, 1.98], "H4–Ir(s)": [1.63], "H5–Ir(s)": [1.62]}, "own_bonds_Å": {"Al1–Cl2": 2.09}, "bader_charge_e": 0.94, "bader_charges_e": {"Al1": 2.19, "Cl2": -0.79, "H3": -0.12, "H4": -0.18, "H5": -0.17}, "work_function_eV": {"clean": 5.75, "with_it": 5.75}, "d_band_centre_of_the_bonded_atoms_when_clean_eV": -2.13, "largest_move_of_a_slab_atom_Å": 0.16, "wavenumbers_cm-1": "55 58 194 200 222 374 391 417 537 586 601 613 1253 2001 2007", "structure_Å": "Al1 0.00 0.00 1.97; Cl2 0.01 0.07 4.06; H3 -0.03 3.02 1.10; H4 -1.72 -1.12 1.72; H5 1.72 -1.13 1.72; Ir(s) -1.44 -0.90 0.13; Ir(s) 1.43 -0.91 0.13; Ir(s) -0.01 1.54 0.06; Ir(s) -1.40 3.88 0.01; Ir(s) 1.39 3.88 0.01"}}, "notes": ["Another path has a saddle in rev-vdW-DF2, at +1.02 eV from this top."], "doubts": ["Some of these results are doubtful; see the notes after them."], "notes_on_the_results": {"doubts": ["AlH3Cl* is 1.03 eV higher in rev-vdW-DF2 in the lowest pose found with no bond past the usual limit.", "AlH2Cl* is 1.02 eV higher in rev-vdW-DF2 in the lowest pose found with no bond past the usual limit."]}, "run_times": ["a search for a fragment's poses with the learned potential PET-MAD (101 atoms): 264 s on 16 vCPUs (Intel Xeon).", "a search for a step's saddles with the learned potential PET-MAD, 2 runs (101 atoms): 989 to 1,327 s each on 16 vCPUs (AMD EPYC, Intel Xeon).", "rev-vdW-DF2 search for a saddle and its ends in our DFT code, with the learned potential PET-MAD choosing the steps, 3 runs (101 atoms): 380 to 2,096 s each on 16 vCPUs (AMD EPYC, Intel Xeon).", "rev-vdW-DF2 relaxation of a slab in our DFT code (96 atoms): 58 s on 16 vCPUs (AMD EPYC).", "rev-vdW-DF2 single point on a slab in our DFT code, with a search for lower electronic states, 3 runs (96 to 101 atoms): 30 to 477 s each on 16 vCPUs (AMD EPYC).", "r²SCAN+rVV10 single point on a slab in our DFT code, with a search for lower electronic states, 2 runs (96 to 101 atoms): 206 to 1,107 s each on 16 vCPUs (AMD EPYC, Intel Xeon).", "optB88-vdW single point on a slab in our DFT code, with a search for lower electronic states, 2 runs (96 to 101 atoms): 52 to 96 s each on 16 vCPUs (AMD EPYC, Intel Xeon).", "RPBE single point on a slab in our DFT code, with a search for lower electronic states, 2 runs (96 to 101 atoms): 39 to 55 s each on 16 vCPUs (AMD EPYC).", "searches for saddles and their ends with a learned potential, and not DFT (101 atoms): 24 s on one shared H100.", "rev-vdW-DF2 force constants of an adsorbate by finite differences in our DFT code (101 atoms): 910 s on 16 vCPUs (Intel Xeon)."]}